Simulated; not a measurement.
{"formula": "SrBi2SnS6", "space_group": "R3", "property": "surface energy and band edges", "of": {"face": "(0 0 0 1)", "terminations": ["Bi, with 3 S at 1.25 Å beneath it as cut", "Sn, with 3 S at 1.30 Å beneath it as cut"]}, "method": {"name": "r²SCAN+rVV10 on a slab, with HSE06 for the band edges that are marked so", "program": "dft", "known_error": "We haven't tested such a face's values against measurement."}, "notes": ["The surface stress is rough: in our test on one face of a metal, it went from 0.8 to 1.9 N/m with the mesh and the thickness.", "The cut breaks 7.0 Bi–S (2.85 Å) and 7.0 Sn–S (2.60 Å) bonds per nm², for the two new faces together.", "The slab's two sides differ, so its energy and stress are their means, and any pair of numbers is in the order of the terminations.", "The slab is bare and stoichiometric. A learned potential (PET-OMat) chose its cut and starting positions, from which r²SCAN+rVV10 relaxed it, with its middle held. A reconstruction may have been missed.", "The remaining notes are on the crystal's structure and ground state.", "Without spin–orbit coupling, the gap in r²SCAN+rVV10 of a compound of Pb, Bi or Po can be far wider than the real one, as it is in PbTe and Bi₂Te₃.", "With spin–orbit coupling a gap in r²SCAN+rVV10 is usually too narrow, so it needn't be nearer the real one than the gap without."], "caution": "Some of these results are doubtful; see the notes after them.", "structure": {"cell": {"a": 7.027, "c": 18.532}, "sites": [["Sr", "3a", 0, 0, 0], ["Bi", "3a", 0, 0, 0.2047], ["Bi", "3a", 0, 0, 0.7132], ["Sn", "3a", 0, 0, 0.5136], ["S", "9b", 0.0382, 0.3371, 0.1102], ["S", "9b", 0.0629, 0.6836, 0.272]], "relaxed_in": "r²SCAN+rVV10", "starting_structure": "a calculated one from the Alexandria database", "slab": {"atoms": 40, "thickness_A": 24.7, "surface_cell": {"a": 7.03, "b": 7.03, "gamma": 120.0}}}, "values": {"mean_surface_energy_J_per_m2": 0.52, "ionisation_energy_eV": null, "electron_affinity_eV": null, "mean_tensile_surface_stress_averaged_over_directions_N_per_m": 0.2, "outer_atoms_move_out_from_slab_middle_A": [{"Bi": -0.4}, {"Sn": -1.79}]}, "ground_state": {"method": "r²SCAN+rVV10", "program": "dft", "energy_above_hull_meV_per_atom": 90, "magnetic_order": "none"}, "notes_on_the_results": {"notes": ["Once relaxed, the slab seems to have an electric field inside, which tilts its levels from one face to the other. So its levels are unreliable, and aren't given as values.", "Relaxing moves Sn atoms by up to 1.8 Å, so the values are of a face that has rearranged, and may no longer end as it was cut.", "The slab has next to no gap, because its faces have states of their own or charge passes between them. Moments or a larger reconstruction could open a gap and lower the energy.", "The surface stress isn't converged with thickness: a thinner slab gives -0.1 N/m.", "The values leave out spin–orbit coupling, which takes the crystal's gap from 1.33 to 1.04 eV, and can move both band edges."]}, "run_times": {"this_property": ["The learned potential PET-OMat, first guess at the structure, which DFT may not use (10 atoms): 10 s on 4 vCPUs (Intel Xeon).", "The learned potential PET-OMat, screening and relaxations of candidate slabs, 5 runs (at most 128 atoms): from 67 s (1 face) to 9.4 min (14 faces) on 16 vCPUs (AMD EPYC), summing to 16 min.", "r²SCAN+rVV10 single point, 28 runs: from 6 s (20 atoms, 30 k-points) to 4.4 min (120 atoms, 20 k-points, cell with vacuum) on 16 vCPUs, summing to 35 min.", "r²SCAN+rVV10 single point, 5 runs (10 atoms): from 14 s (45 k-points) to 20 s (36 k-points) on 4 vCPUs (Intel Xeon), summing to 78 s.", "r²SCAN+rVV10 relaxation in a fixed cell, 6 runs (cell with vacuum): from 15 s (30 atoms, 9 k-points, 6 steps) to 3.2 min (80 atoms, 15 k-points, 9 steps) on 16 vCPUs (AMD EPYC), summing to 7.7 min.", "r²SCAN+rVV10 single point with band energies (40 atoms, 64 k-points, bands at 8 k-points, cell with vacuum): 64 s on 16 vCPUs (Intel Xeon).", "r²SCAN+rVV10 single point with band energies, 2 runs (10 atoms, bands at 1 k-point): 14 s (3×3×3 k-mesh) and 19 s (4×4×4 k-mesh) on 4 vCPUs (Intel Xeon).", "HSE06 single point with band energies (10 atoms, 4×4×4 k-mesh, bands at 2 k-points): 37 s on 16 vCPUs (AMD EPYC).", "HSE06 single point, 2 runs (cell with vacuum): 41 s (30 atoms, 9 k-points) and 4.4 min (60 atoms, 6 k-points) on 16 vCPUs (AMD EPYC).", "Together these used 18 vCPU-hours.", "These runs were for 8 cuts of its faces together."]}}